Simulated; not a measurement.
{"formula": "Ca2HoTaO6", "space_group": "P2_1/c", "property": "quasiparticle band gap", "method": {"name": "G₀W₀ from r²SCAN, without phonons or spin–orbit coupling, but for the values that name the coupling", "program": "our DFT code", "known_error": "In our tests on 47 oxides of early transition metals, G₀W₀ from r²SCAN was nearly always too wide: by 0.3 eV on average against ten band gaps, and by 1.2 against 37 edges of absorption. With Ti, V or Cr that is probably partly because our basis is incomplete."}, "notes": ["The 4f electrons of Ho are held in the core, so this is the gap between the other bands, and any 4f level inside it is missed. There is no harder PAW file with that core, so every run has the usual one for Ho.", "Spin–orbit coupling on Ta can narrow the gap by tenths of an eV or more where its p or d states form a band edge, above all a degenerate one.", "Excitons absorb light below this gap: by some tens of meV in a covalent semiconductor, by up to several tenths of an eV in an oxide, and by 1 to 4 eV where molecular ions or separate groups, such as NO₂⁻ or VO₄³⁻, hold them.", "Our DFT code gives the quasiparticle levels, and our own scripts extrapolate them in plane waves and k-points and interpolate them onto a denser mesh of k-points.", "Coordinates of k are in the reciprocal axes of the conventional cell.", "The remaining notes are on the crystal's structure and ground state.", "Ho is calculated as trivalent, with its 4f electrons held in the core, so their moment and levels are left out. Its PAW file is pslibrary's, regenerated with an added f projector that was set by agreement with VASP.", "The ground state's values with spin–orbit coupling are our DFT code's without it, plus the changes that VASP finds in r²SCAN, since our DFT code can't add it with our PAW files that hold 4f electrons in the core."], "caution": "Some of these results are doubtful; see the notes after them.", "values": {"band_gap_eV": 6.4, "gap_type": "indirect, but nearly direct", "valence_top_at": "zone-boundary point k = (0.5, 0, 0)", "conduction_bottom_at": "Γ", "least_direct_gap_eV": 6.45, "least_direct_gap_at": "Γ", "numerical_error_eV": 0.08, "quasiparticle_weight_at_valence_top": 0.77, "quasiparticle_weight_at_conduction_bottom": 0.82, "gap_between_the_same_states_in_r²SCAN_eV": 4.61, "gap_between_the_same_states_with_bare_exchange_eV": 15.0, "band_gap_with_spin_orbit_eV": 6.32, "least_direct_gap_with_spin_orbit_eV": 6.34}, "structure": {"cell": {"a": 5.575, "b": 5.8, "c": 9.77, "beta": 124.72}, "sites": [["Ca", "4e", 0.2617, 0.0538, 0.7469], ["Ho", "2a", 0, 0, 0], ["Ta", "2d", 0.5, 0, 0.5], ["O", "4e", 0.1541, 0.0468, 0.2659], ["O", "4e", 0.2649, 0.6847, 0.0544], ["O", "4e", 0.3849, 0.2145, 0.0646]], "relaxed_in": "r²SCAN", "starting_structure": "a calculated one from the Materials Project"}, "ground_state": {"method": "r²SCAN", "program": "our DFT code", "energy_above_hull_meV_per_atom": 0, "band_gap_eV": 4.61, "band_gap_with_spin_orbit_eV": 4.53, "magnetic_order_without_4f_moments": "none"}, "notes_on_the_results": {"notes": ["Other k-points, in another valley or along a flat band, lie so near an edge in energy that whether the gap is direct is too close to tell. Taken at face value, the valence band is 0.04 eV lower at the zone-boundary point k = (0, 0.5, 0.5) than at the zone-boundary point k = (0.5, 0, 0).", "On 24 k-points, with the screening and the empty bands cut off at 100 eV, G₀W₀'s gap is an unconverged 6.04 eV. Extrapolating the mesh, from 8 and 24 points, changes that by +0.02 eV. Extrapolating the basis, by runs with harder PAW files and cutoffs of up to 260 eV on a coarser mesh, and by a remainder that is fitted to higher cutoffs in small cells, changes it by +0.34 eV. An edge lies between the mesh's points, where the correction is interpolated. The numerical error is about ±0.08 eV, mostly from the basis.", "The gap with spin–orbit coupling is G₀W₀'s, less the 0.08 eV that the coupling takes from the gap in VASP's r²SCAN on this structure. That is only an estimate. The least direct gap with it is estimated in the same way. The coupling can't be added in our DFT code, since our PAW files with 4f electrons in the core are only scalar-relativistic.", "The remaining notes are on the crystal's structure and ground state.", "Learned potentials relaxed some other structures of this formula and put them higher, and DFT didn't calculate them, so one may still be lower."]}, "run_times": {"this_property": ["Our DFT code, G₀W₀@r²SCAN quasiparticle energies with their ground state, 4 runs (20 atoms): from 19 s (2 k-points, 670 bands, 100 eV screening cutoff) to 98 s (2 k-points, 1,344 bands, 165 eV screening cutoff) on 4 vCPUs (Intel Xeon), summing to 3.4 min.", "Our DFT code, G₀W₀@r²SCAN quasiparticle energies with their ground state, 2 runs (20 atoms): 52 s (24 k-points, 670 bands, 100 eV screening cutoff) and 60 s (2 k-points, 2,566 bands, 260 eV screening cutoff) on 16 vCPUs (Intel Xeon).", "Our DFT code, r²SCAN single point with band energies (20 atoms, 36 k-points, bands at 8 k-points): 25 s on 4 vCPUs (Intel Xeon).", "Together these used 45 vCPU-minutes."]}}